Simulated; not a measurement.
{"formula": "NbRuPt2", "space_group": "P4/mmm", "property": "plasma frequency and Fermi velocity", "method": {"name": "r²SCAN", "program": "The DFT code and BoltzTraP2 26.3.1", "known_error": "In our tests on 28 metals, its plasma frequencies missed the measured ones by 13% in the median and were mostly too high, most of all in the magnets Fe and FeSn, at 1.7 and 2.6 times the measured."}, "notes": ["BoltzTraP2 interpolated the bands from 765 irreducible k-points. The sums over the Fermi surface are at 300 K, without spin–orbit coupling. The plasma frequency is Drude's, unscreened. All electrons are taken to have one mean free path λ, which isn't calculated. Correlations that make electrons heavier are left out."], "structure": {"cell": {"a": 3.864, "c": 4.056}, "sites": [["Nb", "1a", 0, 0, 0], ["Ru", "1c", 0.5, 0.5, 0], ["Pt", "2e", 0, 0.5, 0.5]], "relaxed_in": "r²SCAN", "starting_structure": "a calculated one from the Alexandria database"}, "values": {"plasma_frequency_eV": 4.81, "rms_fermi_velocity_1e5_m_per_s": 4.48, "resistivity_times_mean_free_path_1e-16_ohm_m2": 10.6, "lowest_plasma_frequency_eV": 4.36, "highest_plasma_frequency_eV": 5.58, "resistivity_times_mean_free_path_along_best_axis_1e-16_ohm_m2": 7.88, "resistivity_times_mean_free_path_along_worst_axis_1e-16_ohm_m2": 12.9}, "ground_state": {"method": "r²SCAN", "program": "dft", "energy_above_hull_meV_per_atom": 18, "magnetic_order": "none"}, "notes_on_the_results": {"notes": ["The plasma frequency is 4.36 eV in the ab plane and 5.58 along c, with a root mean square of 4.81. On their own k-mesh, these sums have 0.67 states per eV and atom at the Fermi level.", "The resistivity times λ is 12.9 × 10⁻¹⁶ Ω m² in the ab plane and 7.88 along c, with a harmonic mean of 10.6."]}, "run_times": {"this_property": ["r²SCAN single point with band energies, 5 runs (4 atoms, 686 k-points): from 9 s (bands at 128 k-points) to 15 s (bands at 320 k-points) on 4 vCPUs (AMD EPYC), summing to 60 s.", "BoltzTraP2, band interpolation and Boltzmann transport, 3 runs (4 atoms, 7 bands): from 11 s (128 irreducible k-points) to 14 s (765 irreducible k-points) on 4 vCPUs (AMD EPYC), summing to 37 s.", "Together these used 6.5 vCPU-minutes."]}}